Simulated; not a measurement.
{"formula": "PtSi3P2", "space_group": "P1", "property": "band gap", "method": {"name": "HSE06, without phonons or spin–orbit coupling, but for the values that name the coupling", "program": "dft", "known_error": "In our tests on nine compounds of Pd, Pt or Ir without moments, none an oxide, fluoride or chloride, HSE06 missed the measured gap by 0.3 eV on average, either way."}, "notes": ["HSE06's band edges were sought on its k-mesh, at points where the ground state's bands lie at or near their edges, and where its own levels pointed to a narrower gap. So a place that symmetry doesn't fix is usually taken from those bands, and is only rough.", "The change that spin–orbit coupling makes to the gap is from HSE06 made self-consistent with it.", "Coordinates of k are in the reciprocal axes of the conventional cell."], "values": {"band_gap_eV": 1.02, "gap_type": "indirect", "valence_top_at": "near k = (0.39, −0.62, 0.21)", "conduction_bottom_at": "Γ", "least_direct_gap_eV": 1.7, "least_direct_gap_at": "near k = (0.38, 0.17, 0.36)", "band_gap_with_spin_orbit_eV": 1.0, "least_direct_gap_with_spin_orbit_eV": 1.64}, "structure": {"cell": {"a": 4.867, "b": 5.502, "c": 8.104, "alpha": 91.51, "beta": 93.48, "gamma": 108.03}, "sites": [["Pt", "1a", 0, 0, 0], ["Pt", "1a", 0.1471, 0.283, 0.442], ["Si", "1a", 0.2045, 0.7375, 0.8379], ["Si", "1a", 0.3245, 0.0389, 0.2457], ["Si", "1a", 0.5012, 0.3093, 0.6743], ["Si", "1a", 0.7083, 0.6156, 0.1107], ["Si", "1a", 0.8134, 0.2471, 0.1961], ["Si", "1a", 0.8156, 0.8932, 0.5152], ["P", "1a", 0.339, 0.403, 0.9204], ["P", "1a", 0.4431, 0.682, 0.3273], ["P", "1a", 0.6424, 0.9779, 0.7593], ["P", "1a", 0.9427, 0.5555, 0.6046]], "relaxed_in": "r²SCAN", "starting_structure": "a calculated one from the Materials Project"}, "ground_state": {"method": "r²SCAN", "program": "dft", "energy_above_hull_meV_per_atom": 0, "band_gap_eV": 0.71, "band_gap_with_spin_orbit_eV": 0.69, "magnetic_order": "none"}, "run_times": {"this_property": ["HSE06 single point with band energies, 2 runs (12 atoms): 44 s (18 k-points, bands at 3 k-points) and 3.9 min (80 k-points, bands at 7 k-points) on 16 vCPUs (AMD EPYC).", "HSE06+SOC single point with band energies (12 atoms, 18 k-points, bands at 3 k-points): 3.0 min on 16 vCPUs (AMD EPYC).", "Together these used 2.0 vCPU-hours."]}}